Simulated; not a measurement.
{"formula": "Ta5Nb4Pd", "space_group": "P4/mmm", "property": "relaxed structure and formation energy", "method": {"name": "r²SCAN", "program": "dft", "known_error": "On alloys and other crystals with few anions or none in our tests, it missed measured formation enthalpies by 0.05 eV per atom and volumes by 1.5% on average. Its competing phases and elements may have used any of our builds. Put on one zero, their energies agreed within 0.13 meV per atom in nine of ten, but about one magnetic run in fifty ended in another state."}, "notes": ["A learned potential took the relaxation's first steps, and DFT finished it. No distortion of lower symmetry was looked for, except any that an order of spins or orbitals brings, so the crystal may be unstable against one.", "The values with spin–orbit coupling rest on a further run, with no atom moved. All the others leave it out.", "The hull is built from a list of measured and predicted phases of these elements, in the same method. Most of those were relaxed by a learned potential and then loosely by DFT, which in a few left the potential's cell as it was.", "In our tests the cohesive energies of 22 transition metals missed by 0.4 eV per atom on average, and a compound carries its elements' errors in proportion.", "The states at the Fermi level are averaged over about 0.1 eV.", "A label such as Ta1 counts that element's sites, in the structure's order.", "The formation energy is relative to bcc Ta, bcc Nb and fcc Pd (ferromagnetic in r²SCAN, unlike the real metal; the moments lower that metal by about 10 meV per Pd atom).", "Our list of phases has no other structure of this formula, so none was compared."], "values": {"formation_energy_eV_per_atom": -0.053, "energy_above_hull_meV_per_atom": 47, "cohesive_energy_eV_per_atom": 7.01, "band_gap_eV": 0.0, "states_at_fermi_level_per_eV_per_atom": 1.03, "unenhanced_sommerfeld_coefficient_mJ_per_K2_per_mol_of_atoms": 2.42, "density_g_per_cm3": 12.97, "volume_Å3_per_atom": 17.7, "magnetic_order": "none", "formation_energy_with_spin_orbit_eV_per_atom": -0.054, "band_gap_with_spin_orbit_eV": 0.0, "states_at_fermi_level_with_spin_orbit_per_eV_per_atom": 1.04, "dimensions_of_bonding": 3, "is_polar": false, "nearest_neighbours_Å": {"Ta–Nb": 2.81, "Ta–Pd": 2.83}, "neighbours": {"Ta1": "8 Nb at 2.85 Å and 6 Ta (4 at 3.30 and 2 at 3.33 Å)", "Ta2": "8 Nb (4 at 2.84 and 4 at 2.89 Å) and 6 Ta (1 at 3.18, 4 at 3.30 and 1 at 3.33 Å)", "Ta3": "4 Nb at 2.81 Å, 4 Pd at 2.83 Å and 6 Ta (1 at 3.18, 1 at 3.20 and 4 at 3.30 Å)", "Nb1": "8 Ta (4 at 2.85 and 4 at 2.89 Å) and 6 Nb (1 at 3.28, 4 at 3.30 and 1 at 3.31 Å)", "Nb2": "8 Ta (4 at 2.81 and 4 at 2.84 Å), 1 Pd at 3.16 Å and 5 Nb (4 at 3.30 and 1 at 3.31 Å)", "Pd": "8 Ta at 2.83 Å, 2 Nb at 3.16 Å and 4 Pd at 3.30 Å"}, "lowest_mixture_of_other_formulas": [{"formula": "Ta4Nb4Pd", "space_group": "I4/mmm", "share_of_atoms": 0.9, "formation_energy_eV_per_atom": -0.109, "structure_is_by_analogy": true}, {"formula": "Ta", "space_group": "P-42_1m", "share_of_atoms": 0.1, "formation_energy_eV_per_atom": -0.01, "lies_below_the_elements_reference": true, "structure_is_from": "the Materials Project"}], "energy_above_that_mixture_meV_per_atom": 47}, "structure": {"cell": {"a": 3.303, "c": 16.223}, "sites": [["Ta", "1a", 0, 0, 0], ["Ta", "2g", 0, 0, 0.2055], ["Ta", "2g", 0, 0, 0.4013], ["Nb", "2h", 0.5, 0.5, 0.101], ["Nb", "2h", 0.5, 0.5, 0.3051], ["Pd", "1d", 0.5, 0.5, 0.5]], "relaxed_in": "r²SCAN", "before_relaxation": {"source": "a calculated one from the Alexandria database", "space_group": "P4/mmm", "cell": {"a": 3.318, "c": 16.312}, "sites": [["Ta", "1a", 0, 0, 0], ["Ta", "2g", 0, 0, 0.2051], ["Ta", "2g", 0, 0, 0.401], ["Nb", "2h", 0.5, 0.5, 0.1008], ["Nb", "2h", 0.5, 0.5, 0.3048], ["Pd", "1d", 0.5, 0.5, 0.5]]}}, "notes_on_the_results": {"notes": ["No lower state came from starting with parallel or opposed spins."]}, "run_times": {"relaxation_and_ground_state": ["The learned potential PET-MAD, first guess at the structure, which DFT may not use (10 atoms): 13 s on 4 vCPUs (AMD EPYC).", "r²SCAN single point, 16 runs (10 atoms): from 13 s (256 k-points, light settings) to 37 s (256 k-points, spin-polarised, light settings) on 4 vCPUs (AMD EPYC), summing to 5.9 min.", "r²SCAN single point, 4 runs (20 atoms, 128 k-points, spin-polarised, light settings): 13 to 18 s each on 16 vCPUs (AMD EPYC), summing to 63 s.", "r²SCAN relaxation (10 atoms, 256 k-points, 5 steps): 9 s on 16 vCPUs (Intel Xeon).", "r²SCAN single point with band energies (10 atoms, 288 k-points, bands at 141 k-points): 10 s on 16 vCPUs (AMD EPYC).", "r²SCAN single point with density of states (10 atoms, 98 k-points, 784-point k-mesh for the density of states): 18 s on 4 vCPUs (AMD EPYC).", "r²SCAN+SOC single point with density of states (10 atoms, 98 k-points, 784-point k-mesh for the density of states): 21 s on 16 vCPUs (AMD EPYC).", "Together these used 53 vCPU-minutes."]}}